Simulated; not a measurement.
{"formula": "Li5MnH8", "space_group": "Cmmm", "property": "magnetic ground state among collinear orders", "method": {"name": "r²SCAN", "program": "dft", "known_error": "On insulators without a U in our tests, it told rightly whether a magnet has a net moment or is an antiferromagnet in 124 of 135, missed measured ordered moments by 0.4 μB on average, and gave an order to 9 of 22 that really have none. Its competing phases and elements may have used any of our builds. Put on one zero, their energies agreed within 0.13 meV per atom in nine of ten, but about one magnetic run in fifty ended in another state."}, "notes": ["The moments are spins alone, and a site's is that within a sphere whose radius is about 0.4 of its atom's shortest bond."], "caution": "Some of these results are doubtful; see the notes after them.", "values": {"magnetic_order": "antiferromagnetic", "kind_of_order_is_decided_in_this_method": true, "net_moment_μB_per_formula_unit": 0.0, "site_moments_μB": {"Mn": [1.54, -1.54]}, "list_of_orders": [{"order": "the ground state's order (spins opposed in none of the Mn–Mn pairs at 4.80 Å and all at 5.69 Å)", "energy_meV_per_magnetic_atom": -1.4}, {"order": "spins opposed in half of the Mn–Mn pairs at 4.80 Å and all at 5.69 Å", "energy_meV_per_magnetic_atom": 0.0}, {"order": "parallel spins", "energy_meV_per_magnetic_atom": 0}, {"order": "spins opposed in half of the Mn–Mn pairs at 4.80 Å and none at 5.69 Å", "energy_meV_per_magnetic_atom": 0.5}, {"order": "spins opposed in all of the Mn–Mn pairs at 4.80 Å and none at 5.69 Å", "energy_meV_per_magnetic_atom": 1.3}]}, "structure": {"cell": {"a": 5.524, "b": 7.844, "c": 5.69}, "sites": [["Li", "2a", 0, 0, 0], ["Li", "8m", 0.25, 0.25, 0.2417], ["Mn", "2d", 0, 0, 0.5], ["H", "4i", 0, 0.2503, 0], ["H", "4j", 0, 0.2093, 0.5], ["H", "8o", 0.2064, 0, 0.2904]], "relaxed_in": "r²SCAN", "starting_structure": "a calculated one, made by putting other elements into a structure from the Materials Project or the Crystallography Open Database and relaxing it with the learned potential PET-OMat"}, "ground_state": {"method": "r²SCAN", "program": "dft", "energy_above_hull_meV_per_atom": 27}, "notes_on_the_results": {"notes": ["By their coarse meshes of k-points, the list's energies can be several meV off.", "Spins are parallel out to 5.52 Å, and opposed in all of the Mn–Mn pairs at 5.69 Å and in all at 7.44 Å. The spins form alternating (001) layers, 5.7 Å apart.", "This is the lowest state found from seven collinear starts. The list's distances and energies, per Mn, are from rougher runs with fewer k-points, on the structure relaxed from parallel spins. With the full k-points, and relaxed only where that promised a gain, this state lies 1.3 meV per Mn below parallel spins. Relaxing this order promised next to no gain, so its structure is the one to which the parallel start relaxed. The list leaves out further states, from +1.4 up.", "Without a U, the gap in r²SCAN of a compound with moments on an open d shell can be several times too narrow."]}}